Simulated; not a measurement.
{"formula": "RbCoZrS3", "space_group": "P2_1/m", "property": "electric field gradients and quadrupole couplings", "method": {"name": "r²SCAN", "program": "dft", "known_error": "In our tests on 74 crystals, none a known magnet or with a U, 83 quadrupole couplings lay typically 10% from the measured ones, but small ones can be far off, and in four salts with nearly degenerate d orbitals Fe's Mössbauer splittings were mostly 1.6 to 3 times too large."}, "notes": ["The gradients are for atoms at rest. Vzz is the tensor's principal value of largest size. A coupling is the size of eQVzz/h, for the isotope's tabulated quadrupole moment Q (Stone, IAEA, INDC(NDS)-0833, 2021). A site's number counts its element's sites in the structure's order.", "The gradients are those of the magnetic state, whose order, uneven filling of the orbitals or slight distortion can give a site a gradient or an asymmetry that the structure's symmetry forbids. Where it makes a site's atoms differ, the largest is given. An NQR line leaves out the hyperfine field of that order, which would split it.", "The remaining notes are on the crystal's structure and ground state.", "r²SCAN's large moments can open a gap in a chalcogenide or pnictide of Fe, Co or Ni that is really a metal, as FeSe is, though a real gap may also be over twice as wide.", "r²SCAN can choose the wrong magnetic order, or give one to a crystal that really has none."], "structure": {"cell": {"a": 8.825, "b": 3.722, "c": 9.377, "beta": 113.52}, "sites": [["Rb", "2e", 0.2262, 0.25, 0.2491], ["Co", "2e", 0.0806, 0.25, 0.6063], ["Zr", "2e", 0.6871, 0.25, 0.1627], ["S", "2e", 0.1231, 0.25, 0.8623], ["S", "2e", 0.5268, 0.25, 0.8542], ["S", "2e", 0.7954, 0.25, 0.4562]], "relaxed_in": "r²SCAN", "starting_structure": "a calculated one from the Alexandria database"}, "values": {"sites": {"Rb": {"Vzz_1e21_V_per_m2": -4.41, "asymmetry": 0.66, "isotope": "87Rb", "quadrupole_coupling_size_MHz": 14.2, "highest_NQR_line_MHz": 7.62}, "Co": {"Vzz_1e21_V_per_m2": 1.96, "asymmetry": 0.37, "Vzz_axis": "at 16° to its shortest bond (to S)", "isotope": "59Co", "quadrupole_coupling_size_MHz": 19.9, "highest_NQR_line_MHz": 4.2}, "Zr": {"Vzz_1e21_V_per_m2": 1.51, "asymmetry": 0.78, "isotope": "91Zr", "quadrupole_coupling_size_MHz": 6.41, "highest_NQR_line_MHz": 1.76}, "S1": {"Vzz_1e21_V_per_m2": 4.37, "asymmetry": 0.26, "isotope": "33S", "quadrupole_coupling_size_MHz": 7.33, "highest_NQR_line_MHz": 3.7}, "S2": {"Vzz_1e21_V_per_m2": -1.01, "asymmetry": 0.14, "isotope": "33S", "quadrupole_coupling_size_MHz": 1.7, "highest_NQR_line_MHz": 0.854}, "S3": {"Vzz_1e21_V_per_m2": -3.81, "asymmetry": 0.44, "isotope": "33S", "quadrupole_coupling_size_MHz": 6.4, "highest_NQR_line_MHz": 3.3}}}, "ground_state": {"method": "r²SCAN", "program": "dft", "energy_above_hull_meV_per_atom": 0, "magnetic_order": "antiferromagnetic"}, "notes_on_the_results": {"notes": ["By Löwdin's projections, Co's d orbitals hold 7.72 electrons, and dxy + dx²−y² − (dxz + dyz)/2 − dz² is +0.11, with z along the axis of Vzz. These counts move charge from anions to cations, so they compare only between sites with like neighbours, and to about 0.03 electron. A positive imbalance makes Vzz more positive, but uneven p orbitals, which aren't counted, often outweigh it.", "The remaining notes are on the crystal's structure and ground state.", "Against the structure on which the magnetic orders were first compared, the lowest one's relaxation shifts atoms by up to 0.10 Å."]}, "run_times": {"this_property": ["r²SCAN single point with electric field gradients (12 atoms, 144 k-points, spin-polarised): 20 s on 16 vCPUs (AMD EPYC).", "r²SCAN single point (12 atoms, 144 k-points, spin-polarised): 54 s on 16 vCPUs (Intel Xeon).", "Together these used 20 vCPU-minutes."]}}